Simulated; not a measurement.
{"property": "capture of carriers at a defect's level", "host": "Hf₀.₅Zr₀.₅O₂ in hafnia's polar orthorhombic form, with Hf and Zr in alternate (001) planes", "formula": "HfZrO4", "space_group": "Pc", "defect": "Mg on a site of Hf next to Sr on a site of Hf", "symbol": "Mg_Hf–Sr_Hf", "level": "(0/-1)", "method": "Every value is calculated by DFT, and not measured, in our plane-wave PAW DFT code. Each is under its method's name: the screened hybrid HSE06; DD-r²SCAN, which is r²SCAN with a share of 1/ε∞ = 0.205 of unscreened exact exchange; the middle-range hybrid HISS; or plain r²SCAN, whose gap is too narrow. The cell has 144 sites, on r²SCAN's lattice, with one mean-value k-point and smooth cutoffs centred on 510 eV (HSE06 and HISS) and 540 eV (DD-r²SCAN and r²SCAN). Each charge's start came from a search of many sites, shapes and spins in r²SCAN and HSE06, on an earlier build. HSE06 relaxed those starts. To find two states that a downhill path joins, one charge's structure is then given the other charge and relaxed. Each method relaxed both states at those spins, and followed each along the line through the minima, with closed shells kept unpolarised. Lower electronic states were searched for at both minima's structures, and not at the other points. The points take a looser SCF tolerance than the default, which moved a test's energy by under 0.2 meV. Where the carrier leaves its orbital on the defect, the difference of the two curves is extended as a straight line. Levels have Kumagai and Oba's correction (Phys. Rev. B 89, 195205), and count from that method's own band edges. The ions beyond the cell are added, as a second vibration that a point charge displaces, to the relaxation energies, Huang–Rhys factors, light, barriers and cross-sections. Cross-sections follow Alkauskas, Yan and Van de Walle (Phys. Rev. B 90, 075202), on each method's anharmonic curves. All take HSE06's electron–phonon coupling with the bands within 26 meV of the edge, uncorrected for the cell's charge, and a point charge's Sommerfeld factor at HSE06's harmonic mean mass. That analysis is by our own code. There is no spin–orbit coupling, dispersion term, vibrational entropy or narrowing of the gap by vibrations.", "lab_check": {"result": "This kind missed most of the marks that were set before it was compared with measurements. Only its levels passed. The figures are HSE06's, mostly for Si, Ge and GaN, and no gate oxide or silicon nitride was checked.", "levels": "Passed in HSE06 and DD-r²SCAN, and missed in the other two. 55 of 57 were found, and missed by 0.13 eV on average (10% of the gap), and by up to 0.67. DD-r²SCAN's missed by 0.13, HISS's by 0.18 and r²SCAN's by 0.28. Differences within a host missed by 0.14 eV, which is 90% of their mean size, though those over 0.2 eV had the right sign in 93% of pairs. The only three in oxides (Ga₂O₃ and ZnO) were all about 0.4 eV too shallow (34 to 71% of their depth). HSE06's gaps of GaN and AlN are 8% too narrow, and the other hybrids' 5 to 16% too wide. Oxides' gaps may be further off.", "relaxation_energies": "Missed. 20 were too large by 0.17 eV on average (53% of the measured mean), as an offset and not a factor, and the other hybrids' were larger still. In GaN about 0.07 eV of that comes from how the measured ones are defined. Changes within a host were good to 28%, and those over 0.1 eV had the right sign in 96% of pairs. Ten phonon energies were 37% too low, largely as they leave out the ions beyond the cell.", "light": "Missed. All 16 energies were too low, by 0.45 eV on average (17%; DD-r²SCAN's missed by 12% and HISS's by 11%) and by up to 1.3 in ZnO, though changes over 0.2 eV within a host all had the right sign. Ten widths in GaN were within 11% on average, but their order was unreliable.", "cross_sections": "Missed badly. 30 of 44 got a value. The 16 that release under three times their relaxation energy were off by a median factor of 10, and by up to 10⁵. The other 14 were off by a median factor of about 6,000, and by up to 10¹⁰ or more, nearly all too low, as were all 7 at attractive centres.", "barriers": "Missed. The cross-sections' own had a value for only 11, which missed by 0.02 eV on average, or as much as their size. Of the 16 classical barriers on the curves, 8 were under 0.1 eV, and the rest were 0.12 to 2.3 eV. So a high barrier or a small cross-section here doesn't show that the real capture is slow."}, "known_error": "A random sample, of 69 levels of 25 defects, was repeated in HSE06 in a cell about twice as large, at one k-point. In gaps over 2 eV the levels moved by 0.3% of the gap on average, the relaxation energies by 1.5% of their mean and the barriers by 5% of theirs. In narrower gaps those were 1.3%, 7% and 27%, the last mostly in a few cases. Cross-sections typically moved under twofold, but at worst by over 10⁵ (in Ge). By the later, fuller set of those repeats, about one in nine distances between the minima, and one in seven Huang–Rhys factors, moved by 10% or more. Searching 26 crossings in all coordinates changed their barriers by about 20% of their mean, and lowered 5 by over 0.1 eV. In a small cell, VASP's HSE06 repeated 172 sums of the two relaxation energies to 0.3% of their mean in the wider gaps, and to 0.5% in the narrower. In one more it ended in another electronic state, and was 55% higher. A barrier that rests on an extended curve is rough. Searching 61 defects again, with three times the random moves, found a lower state at 7 of their 183 stable charges (4%).", "definitions": "Q is the mass-weighted distance along the straight line from the higher charge's minimum (x = 0) to the lower's (x = 1). A charge's relaxation energy is its energy at the other's structure above its own minimum. Its phonon energy is from the cell's curvature along Q about that minimum, and its Huang–Rhys factor counts the phonons in its relaxation. A barrier on the curves is the least classical energy at which the two states meet, with the carrier at its band's edge. Tunnelling or a crossing off the line can make a real activation energy far lower, and a repulsive centre's field adds to it. Marcus's is (released − λ)²/4λ, for the mean relaxation energy λ, where the two are within twofold. A capture is inverted if it releases more than the final charge's relaxation energy. Light's energies are vertical ones, between the level and that band's edge. They're given where they lie in the gap and both charges keep the carrier on the defect, and don't show that it glows. A width is at half height, for a Gaussian. It takes one vibration along the line for all those in the cell, and so is narrower than they would give wherever soft and stiff ones both take part. A cross-section is for direct capture by many phonons alone, into one final structure, and is the coefficient over √(3kT/m), with the density-of-states mass. It leaves out capture through excited or hydrogen-like states, other vibrations, Auger capture and light, so a real one can be far larger. The carrier is taken to be in its band, though many oxides trap holes by themselves. A host's atom between the sites, with an empty site beside it, has sometimes just swung aside by about 1 Å, with its bonds whole. A small v is a vacancy.", "notes_with_values_in_HSE06_unless_they_name_another_method": ["In this host HSE06 traps a hole with no defect, about 0.35 eV from its band's edge. So a defect binds one only by as much as its level is deeper than that.", "Some of these results are doubtful; see the notes after them."], "band_gap_eV": {"HSE06": 5.62, "DD-r²SCAN": 6.33, "HISS": 6.49, "r²SCAN": 4.47}, "level_above_valence_band_eV": {"HSE06": 0.54, "DD-r²SCAN": 0.72, "HISS": 1.04, "r²SCAN": -0.42}, "distance_between_the_minima_u½Å": {"HSE06": 6.21, "DD-r²SCAN": 6.04, "HISS": 6.31, "r²SCAN": 5.24}, "longest_move_of_an_atom_Å": {"HSE06": 0.68, "DD-r²SCAN": 0.63, "HISS": 0.67, "r²SCAN": 0.53}, "part_of_each_relaxation_energy_from_ions_beyond_the_cell_eV": 0.29, "states": [{"charge": 0, "net_spin_μB": 0, "structure_in_HSE06": "One Mg lies 0.78 Å from a 7-fold site of Hf, with 6 O at 1.86 to 2.31 Å. One Sr lies on a 7-fold site of Hf, with 9 O at 2.32 to 3.02 Å. Those two atoms are 3.75 Å apart. Of the host's other atoms, these have drawn together: O–O from 2.54 to 1.44 Å and O–O from 2.72 to 1.42 Å. Of the host's other atoms, these have drawn apart: Hf–O from 2.14 to 3.32 Å.", "relaxation_energy_eV": {"HSE06": 1.42, "DD-r²SCAN": 1.46, "HISS": 2.15}, "phonon_energy_meV": {"HSE06": 48, "DD-r²SCAN": 48, "HISS": 56}, "Huang_Rhys_factor": {"HSE06": 27.0, "DD-r²SCAN": 28.0, "HISS": 37.0}}, {"charge": -1, "net_spin_μB": 1, "structure_in_HSE06": "One Mg lies 0.44 Å from a 7-fold site of Hf, with 7 O at 1.92 to 2.31 Å. One Sr lies on a 7-fold site of Hf, with 7 O at 2.32 to 2.49 Å. Those two atoms are 3.96 Å apart. Of the host's other atoms, these have drawn together: O–O from 2.72 to 1.31 Å. Of the host's other atoms, these have drawn apart: Hf–O from 2.14 to 3.08 Å.", "relaxation_energy_eV": {"HSE06": 4.51, "DD-r²SCAN": 4.59, "HISS": 5.1, "r²SCAN": 3.65}, "phonon_energy_meV": {"HSE06": 30, "DD-r²SCAN": 31, "HISS": 32}, "Huang_Rhys_factor": {"HSE06": 150.0, "DD-r²SCAN": 140.0, "HISS": 150.0}}], "electron_capture": {"reaction": "Mg_Hf–Sr_Hf(0) + e⁻ → Mg_Hf–Sr_Hf(-1)", "centre": "neutral", "energy_released_eV": {"HSE06": 5.08, "DD-r²SCAN": 5.61, "HISS": 5.46, "r²SCAN": 4.89}, "barrier_rests_on_an_extended_curve_in": "HSE06, DD-r²SCAN and HISS", "barrier_on_the_curves_eV": {"HSE06": "0.0 to 0.3, by where the extension begins", "DD-r²SCAN": "0.1 to 0.7, by where the extension begins", "HISS": "0.0 to 0.3, by where the extension begins"}, "emitted_light_eV": {"HSE06": 0.57, "DD-r²SCAN": 1.01, "HISS": 0.36, "r²SCAN": 1.23}, "no_cross_section": "The curves give none."}, "hole_capture": {"reaction": "Mg_Hf–Sr_Hf(-1) + h⁺ → Mg_Hf–Sr_Hf(0)", "centre": "attractive", "energy_released_eV": {"HSE06": 0.54, "DD-r²SCAN": 0.72, "HISS": 1.04, "r²SCAN": -0.42}, "absorbed_light_that_frees_the_carrier_eV": {"HSE06": 5.05, "DD-r²SCAN": 5.32, "HISS": 6.14, "r²SCAN": 3.23}, "doubts_on_the_cross_section": "The coupling was taken at a minimum beyond the stretch over which the curves follow one orbital, so it may be another orbital's. An attractive centre often captures much faster through its hydrogen-like states.", "direct_multiphonon_cross_section_at_300_K_cm²": {"HSE06": 2.7e-20, "DD-r²SCAN": 2.3e-18, "HISS": 1.7e-21}, "its_range_among_the_hybrids_in_decades": 3.1, "in_HSE06": {"coupling_eV_per_u½Å": 0.011, "coupling_taken_at": "Mg_Hf–Sr_Hf(0)", "Sommerfeld_factor_at_300_K": 9.0, "coefficient_at_300_K_cm³_per_s": 2e-13, "cross_section_cm²": {"150 K": "under 1e-24", "450 K": 2.1e-18}, "its_activation_energy_near_300_K_eV": 0.34}}, "agreement_between_methods": {"the_level_lies": {"in the gap's lower half": "HSE06, DD-r²SCAN and HISS", "outside the gap": "r²SCAN"}, "the_electron's_capture_is": {"inverted": "HSE06, DD-r²SCAN and HISS"}, "the_hole's_capture_is": {"not inverted": "HSE06, DD-r²SCAN and HISS"}, "range_of_λ_among_the_hybrids_as_percent_of_its_mean": 21}, "atoms_in_HSE06": {"orbital_that_takes_the_carrier": "By Löwdin's projections at x = 0.5 and one k-point, which can make like atoms differ, it has 33% on O13 (mostly p), 33% on O4 (mostly p) and 18% on O3 (mostly p), and 3% on the half of the atoms that is furthest from the defect.", "bonds_and_near_distances_that_change_most_Å_from_0_to_-1": ["O4–O13 1.436 → 2.409", "O6–Mg1 2.313 → 3.217", "O14–Mg1 2.754 → 2.308", "Hf1–O13 2.575 → 2.182", "O13–Mg1 2.605 → 2.225", "O4–Zr1 3.197 → 2.888"], "columns": "atom | place at x = 0, in Å from the defect's middle | move to x = 1, in Å | moments at x = 0 and 1, in μB | Bader charges likewise", "nearest_atoms": ["Mg1 | -1.41 -1.20 0.33 | 0.27 -0.47 -0.42 | 0.00 0.01 | 1.76 1.76", "Sr1 | 1.41 1.20 -0.33 | 0.08 0.09 0.00 | 0.00 0.02 | 1.61 1.60", "O1 | -2.61 -2.44 1.01 | 0.06 0.05 -0.02 | 0.00 0.00 | -1.44 -1.43", "O2 | -0.41 -0.18 1.61 | -0.10 -0.12 -0.11 | 0.00 0.00 | -1.43 -1.40", "O3 | -1.15 -0.10 -1.29 | -0.17 0.21 0.02 | 0.00 0.43 | -0.67 -0.45", "O4 | 0.06 -0.84 -1.25 | -0.14 0.52 0.04 | 0.00 0.43 | -0.28 -0.48", "O5 | 0.12 -2.66 0.93 | 0.04 -0.11 0.04 | 0.00 0.00 | -1.42 -1.44", "O6 | -3.00 0.23 1.22 | -0.16 0.13 0.16 | 0.00 0.00 | -1.44 -1.38", "O7 | 0.01 2.49 1.00 | -0.01 -0.01 0.00 | 0.00 0.00 | -1.37 -1.38", "O8 | 3.33 0.20 -1.28 | 0.06 0.06 0.07 | 0.00 0.00 | -1.37 -1.37", "O9 | 2.19 0.29 1.75 | -0.04 0.04 0.03 | 0.00 0.00 | -1.34 -1.35", "O10 | -0.18 2.47 -1.73 | 0.00 0.01 -0.01 | 0.00 0.01 | -1.38 -1.37", "O11 | 2.83 2.78 0.97 | 0.02 0.03 0.02 | 0.00 0.01 | -1.37 -1.37", "O12 | 2.72 2.82 -1.70 | 0.02 0.05 0.00 | 0.00 0.00 | -1.39 -1.39", "O13 | -0.08 -2.21 -1.67 | 0.13 -0.47 0.00 | 0.00 0.06 | -0.70 -1.39", "O14 | -2.82 -2.44 -1.68 | 0.11 0.08 0.06 | 0.00 0.01 | -1.35 -1.39", "Hf1 | 1.53 -3.63 -0.26 | -0.02 0.00 -0.11 | 0.00 0.00 | 2.77 2.77", "Zr1 | -1.34 1.39 -3.06 | -0.02 0.06 -0.04 | 0.00 0.00 | 2.72 2.71", "Zr2 | -1.52 -3.69 -2.88 | 0.11 0.04 0.03 | 0.00 0.00 | 2.73 2.74"]}, "curves_in_HSE06": {"columns": "x | Q in u½Å | the cell's energy in eV above its own minimum, of Mg_Hf–Sr_Hf(0) | of Mg_Hf–Sr_Hf(-1). Brackets mark a point that the curve leaves out, as one charge's electrons are changing their state there or before it, and a dash one that wasn't obtained.", "points": ["-0.36 | -2.27 | 2.664 | –", "-0.29 | -1.81 | 1.446 | –", "-0.21 | -1.29 | 0.615 | –", "-0.17 | -1.03 | 0.364 | (5.133)", "0.00 | 0.00 | 0.000 | (4.225)", "0.17 | 1.04 | 0.174 | 2.703", "0.33 | 2.07 | 0.471 | 1.533", "0.50 | 3.11 | 0.719 | 0.822", "0.67 | 4.14 | 0.884 | 0.382", "0.83 | 5.18 | 0.998 | 0.105", "1.00 | 6.21 | 1.130 | 0.000", "1.20 | 7.44 | 1.427 | 0.175", "1.36 | 8.46 | 1.881 | 0.617", "1.54 | 9.54 | (2.641) | 1.411", "1.72 | 10.66 | – | 2.609"]}, "host_crystal": {"primitive_cell_Å": ["0.0000 5.0511 0.0000", "-0.0077 0.0000 5.0781", "5.2654 0.0000 -0.0080"], "supercell_matrix": [[-2, 1, -1], [1, -2, -1], [-1, -2, 1]], "nearest_image_Å": 12.5, "means_over_directions_in_r²SCAN": {"optical_permittivity": 4.88, "static_permittivity": 23.6, "mean_longitudinal_optical_phonon_meV": 83}, "masses_of_one_band_and_valley_in_HSE06": {"electron": {"density_of_states": 1.8, "harmonic_mean": 1.8}, "hole": {"density_of_states": 2.5, "harmonic_mean": 1.7}}}, "notes_on_the_results": {"notes_with_values_in_HSE06_unless_they_name_another_method": ["This Mg_Hf–Sr_Hf(0) lies 0.76 eV above the lowest that was found at that charge, and so is metastable. The level between the two charges' lowest states is at 1.30 eV from the valence band's edge.", "At the other charge's structure Mg_Hf–Sr_Hf(0) has a lower electronic state than the one whose values are given: by 0.67 eV in HSE06 (net spin 2 μB), 0.78 eV in DD-r²SCAN (net spin 0 μB), 1.06 eV in HISS (net spin 0 μB) and 0.32 eV in r²SCAN (net spin 2 μB).", "Mg_Hf–Sr_Hf(-1) is never the lowest charge (a negative U), by at least 0.15 eV: 0 and -2 are equal at 1.14 eV from the valence band's edge.", "In HSE06, DD-r²SCAN and HISS the carrier changes its orbital on the defect between the minima. The curves keep to one orbital, so barriers beyond that change are less sure.", "In HSE06, DD-r²SCAN and HISS an atom moves by over 0.6 Å, so one straight vibration describes the change only roughly.", "In r²SCAN the level lies outside the gap, so one of the two charges would give up its carrier to a band.", "In r²SCAN the two states didn't keep one localised orbital and their own minima along the line, so there are no curves.", "With no defect, this host traps two holes in HSE06 as an O–O bond, and this level is little deeper than that, if at all. "]}, "run_times": ["HSE06 relaxation and search for lower electronic states in our DFT code, 4 runs (144 atoms): 31 to 58 s each on one H100.", "HSE06 in our DFT code: both charges' relaxations, the points of both curves, and the searches for lower electronic states (144 atoms): 308 s on one H100.", "HSE06 relaxation of the perfect supercell, and band edges in the primitive cell, in our DFT code (144 atoms): 24 s on one H200.", "HSE06 electron–phonon couplings with the band edges in our DFT code (144 atoms): 62 s on one H100.", "DD-r²SCAN in our DFT code: both charges' relaxations, the points of both curves, and the searches for lower electronic states (144 atoms): 473 s on one H100.", "DD-r²SCAN relaxation of the perfect supercell, and band edges in the primitive cell, in our DFT code (144 atoms): 24 s on one H200.", "HISS in our DFT code: both charges' relaxations, the points of both curves, and the searches for lower electronic states (144 atoms): 462 s on one H100.", "HISS relaxation of the perfect supercell, and band edges in the primitive cell, in our DFT code (144 atoms): 34 s on one H200.", "r²SCAN in our DFT code: both charges' relaxations, the points of both curves, and the searches for lower electronic states (144 atoms): 1,033 s on 32 vCPUs (Intel Xeon 6975P-C).", "r²SCAN relaxation of the perfect supercell, and band edges in the primitive cell, in our DFT code (144 atoms): 17 s on 32 vCPUs (AMD EPYC)."]}